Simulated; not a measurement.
{"formula": "Sr2ScAlO5", "space_group": "Cmc2_1", "property": "effective masses", "method": {"name": "r²SCAN without spin–orbit coupling or phonons, as the bare bands' conductivity masses, averaged over each edge's carriers at 300 K", "program": "The DFT code and BoltzTraP2 26.3.1", "known_error": "We have no test on bands as narrow as its holes', whose masses depend strongly on the functional, and whose real carriers often hop as small polarons, while in our tests the electrons' masses of 12 semiconductors were 8% off HSE06's."}, "notes": ["A carrier's mass is the harmonic mean over directions.", "The distance to the next band is the least at one k-point, among the states within 0.1 eV of the edge.", "Coordinates of k are in the reciprocal axes of the conventional cell.", "The remaining notes are on the crystal's structure and ground state.", "The gap in r²SCAN is typically 20 to 30% too narrow, by our tests."], "structure": {"cell": {"a": 3.256, "b": 14.034, "c": 10.625}, "sites": [["Sr", "4a", 0, 0.1043, 0], ["Sr", "4a", 0, 0.138, 0.3547], ["Sc", "4a", 0, 0.2118, 0.6444], ["Al", "4a", 0, 0.4481, 0.2375], ["O", "4a", 0, 0.0438, 0.6618], ["O", "4a", 0, 0.288, 0.0178], ["O", "4a", 0, 0.3224, 0.2747], ["O", "4a", 0, 0.3506, 0.67], ["O", "4a", 0, 0.497, 0.8839]], "relaxed_in": "r²SCAN", "starting_structure": "a calculated one from the Alexandria database"}, "values": {"electron_mass_mₑ": 0.88, "electron_masses_by_direction_mₑ": {"along a": 0.57, "along c": 0.78, "along b": 2.6}, "electron_density_of_states_mass_mₑ": 1.0, "effective_density_of_conduction_states_at_300_K_per_cm3": 2.5e+19, "conduction_bottom_at": "zone-boundary point k = (0, 1, 0)", "distance_to_the_next_conduction_band_eV": 0.62, "hole_mass_mₑ": 3.6, "hole_masses_by_direction_mₑ": {"along c": 1.9, "along a": 5.1, "along b": 7.7}, "hole_density_of_states_mass_mₑ": 4.9, "effective_density_of_valence_states_at_300_K_per_cm3": 2.7e+20, "valence_top_at": "Γ", "distance_to_the_next_valence_band_eV": 0.05}, "ground_state": {"method": "r²SCAN", "program": "dft", "energy_above_hull_meV_per_atom": 78, "magnetic_order": "none"}, "notes_on_the_results": {"notes": ["The remaining notes are on the crystal's structure and ground state.", "The crystal lies 78 meV per atom above another structure of this formula, one built by analogy with a form of Sr₂ScGaO₅, in space group Ima2."]}, "run_times": {"this_property": ["r²SCAN single point with band energies, 5 runs (18 atoms, 81 k-points): from 13 s (bands at 54 k-points) to 23 s (bands at 320 k-points) on 16 vCPUs (AMD EPYC), summing to 91 s.", "r²SCAN single point with band energies, 2 runs (18 atoms, 81 k-points): 13 s (bands at 4 k-points) and 14 s (bands at 1 k-point) on 4 vCPUs (AMD EPYC).", "BoltzTraP2, band interpolation and Boltzmann transport (18 atoms, 8 bands, 473 irreducible k-points): 15 s on 4 vCPUs (AMD EPYC).", "Together these used 27 vCPU-minutes."]}}